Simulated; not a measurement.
{"formula": "CaPd3P", "space_group": "P4/nmm", "property": "orbital make-up of the electronic states", "method": {"name": "r²SCAN, with Löwdin's projections of the states", "program": "our DFT code", "known_error": "In our tests on 61 crystals, our DFT code and VASP agreed within 0.05 eV on a centre and 1 point on a share nine times in ten, but another choice of orbitals often changes a share by 10 to 60% of itself, and typically moves a centre by 0.1 eV, or by 0.3 for an early metal's d and 0.7 for a metal's p."}, "notes": ["Our DFT code projects the states on free atoms' orbitals, made orthogonal by Löwdin's method, and our own script averages over energy, so counts and shares are approximate.", "A shell's centre is the mean energy of the middle 80% of its filled states, over all its element's atoms, and its marks are the means around their 10% and 90% points. Its count includes its share of the bonds, so a formally empty shell has one too.", "Energies are from the Fermi level, and states are counted down to −12 eV, or −17 for P 3p. A shell may have gaps between its marks, so its centre is a mean and needn't be a level. Weight in a distant band can pull a mark far out, and the centre too.", "Densities of states are of both spins, and are converged to about 5%, except beside narrow peaks and in dips. Those at the Fermi level are averaged over about 0.1 eV, so beside a steep edge they take in its tail.", "The rest of the states lies in shells that aren't named, such as most elements' outer s, or in no orbital, as between the atoms. Most metals' empty p shells aren't projected on, so their neighbours' counts and shares take in part of that weight.", "The empty d shell of Ca is projected on for the shares, and not for the counts.", "The d shell of Ca is wide enough to take in part of the neighbours' states, so its weight at the Fermi level can be too high."], "structure": {"origin_choice": 2, "cell": {"a": 5.737, "c": 5.349}, "sites": [["Ca", "2a", 0.75, 0.25, 0], ["Pd", "2c", 0.25, 0.25, 0.1471], ["Pd", "4e", 0, 0, 0.5], ["P", "2c", 0.25, 0.25, 0.7273]], "relaxed_in": "r²SCAN", "starting_structure": "a calculated one, made by putting other elements into a structure from the Materials Project or the Crystallography Open Database and relaxing it with the learned potential PET-OMat"}, "values": {"filled_shells": {"Pd 4d": {"electrons_per_atom": 9.4, "centre_eV": -3.1, "lower_mark_eV": -5.0, "upper_mark_eV": -1.5}, "P 3p": {"electrons_per_atom": 3.8, "centre_eV": -4.3, "lower_mark_eV": -6.4, "upper_mark_eV": -0.7}}, "states_at_the_fermi_level_per_eV_per_atom": 0.44, "mean_states_per_eV_per_atom_in_ranges_from_the_fermi_level": {"−1.5 to 0 eV": 0.55, "−0.3 to 0 eV": 0.48, "0 to 0.3 eV": 0.39, "0 to 1.5 eV": 0.29}, "shares_at_the_fermi_level_percent": {"Pd 4d": 50, "P 3p": 30, "Ca 3d": 4, "the rest": 15}, "states_at_the_fermi_level_per_eV_per_atom_of_its_element": {"Ca 3d": 0.099, "Pd 4d": 0.37, "P 3p": 0.67}}, "ground_state": {"method": "r²SCAN", "program": "our DFT code", "energy_above_hull_meV_per_atom": 0, "magnetic_order": "none"}, "notes_on_the_results": {"notes": ["Within 1.5 eV of the Fermi level the density of states, per eV and atom and averaged over about 0.1 eV, is highest (0.85) at the lower end of that range. Within 1.5 eV of the Fermi level it is lowest (0.17) at +0.65 eV."]}, "run_times": {"this_property": ["Our DFT code, r²SCAN single point with density of states, 2 runs (10 atoms, 252 k-points, 12×12×12 k-mesh for the density of states): 18 to 19 s each on 16 vCPUs (AMD EPYC).", "Of these, the runs added for the analysis of the shells (methods run: r²SCAN) used 4.8 vCPU-minutes.", "Of these, the runs added for the analysis of the Fermi level (methods run: r²SCAN) used 5.1 vCPU-minutes.", "A calculation may also rest on runs that weren't added for it."]}}